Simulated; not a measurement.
{"formula": "Sc4NiRu2Sn", "space_group": "R-3m", "property": "plasma frequency and Fermi velocity", "method": {"name": "r²SCAN", "program": "The DFT code and BoltzTraP2 26.3.1", "known_error": "In our tests on 28 metals, its plasma frequencies missed the measured ones by 13% in the median and were mostly too high, most of all in the magnets Fe and FeSn, at 1.7 and 2.6 times the measured."}, "notes": ["BoltzTraP2 interpolated the bands from 396 irreducible k-points. The sums over the Fermi surface are at 300 K, without spin–orbit coupling. The plasma frequency is Drude's, unscreened. All electrons are taken to have one mean free path λ, which isn't calculated. Correlations that make electrons heavier are left out.", "These are the figures of the magnetic order that is given, and can change much with that order."], "caution": "The crystal's structure or ground state is in some doubt; see the notes after the results.", "structure": {"cell": {"a": 4.621, "c": 22.778}, "sites": [["Sc", "6c", 0, 0, 0.1167], ["Sc", "6c", 0, 0, 0.3692], ["Ni", "3a", 0, 0, 0], ["Ru", "6c", 0, 0, 0.2494], ["Sn", "3b", 0, 0, 0.5]], "relaxed_in": "r²SCAN", "starting_structure": "a calculated one from the Alexandria database"}, "values": {"plasma_frequency_eV": 3.61, "rms_fermi_velocity_1e5_m_per_s": 4.68, "resistivity_times_mean_free_path_1e-16_ohm_m2": 18.9, "lowest_plasma_frequency_eV": 3.3, "highest_plasma_frequency_eV": 3.75, "resistivity_times_mean_free_path_along_best_axis_1e-16_ohm_m2": 17.5, "resistivity_times_mean_free_path_along_worst_axis_1e-16_ohm_m2": 22.6, "spin_polarisation_of_current_percent": 12}, "ground_state": {"method": "r²SCAN", "program": "dft", "energy_above_hull_meV_per_atom": 67, "magnetic_order": "ferromagnetic", "kind_of_order_is_decided_in_this_method": false}, "notes_on_the_results": {"notes": ["The plasma frequency is 3.75 eV in the ab plane and 3.30 along c, with a root mean square of 3.61.", "The resistivity times λ is 17.5 × 10⁻¹⁶ Ω m² in the ab plane and 22.6 along c, with a harmonic mean of 18.9.", "The mean plasma frequency is 2.70 eV for the majority spin and 2.39 eV for the minority spin, which add in squares. In these sums the two spins have 0.27 and 0.13 states per eV and atom, with root-mean-square velocities of 4.30 and 5.36 × 10⁵ m/s. With one relaxation time, the current's spin polarisation is 12%, in favour of the majority spin.", "The remaining notes are on the crystal's structure and ground state.", "The magnetic order is undecided, since the lowest states are too close to rank with confidence. DFT often gives a metal weak moments that the real one lacks, so this one's may not be real."]}, "run_times": {"this_property": ["r²SCAN single point with band energies, 5 runs (8 atoms, 784 k-points, spin-polarised): from 15 s (bands at 58 k-points) to 34 s (bands at 320 k-points) on 16 vCPUs (AMD EPYC), summing to 2.1 min.", "BoltzTraP2, band interpolation and Boltzmann transport, 3 runs (8 atoms, 8 bands): from 6 s (58 irreducible k-points) to 7 s (396 irreducible k-points) on 4 vCPUs (AMD EPYC), summing to 19 s.", "Together these used 35 vCPU-minutes."]}}